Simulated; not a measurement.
{"formula": "RbCeRuH6", "space_group": "F-43m", "property": "Mössbauer parameters", "of": {"nucleus": "99Ru"}, "method": {"name": "r²SCAN", "program": "dft", "known_error": "In our tests its isomer shifts missed 11 measured ones by 0.06 mm/s on average, of a range of 1.9."}, "notes": ["The parameters are for atoms at rest. Velocities are for the γ ray of 89.4 keV.", "The hyperfine field rests on the calculated magnetic order, leaves out its orbital and dipolar parts, which can be as large, and isn't given as a value. In our tests on two oxides, with parallel spins, it was 0.9 and 2.9 times the measured one.", "The isomer shift is against Ru metal, from the density at the nucleus by a straight line that is fitted to the measured shifts of 11 sites. Four of those are complex ions, which we calculated in salts of our own choice.", "The remaining notes are on the crystal's structure and ground state.", "r²SCAN leaves the 4f electron of trivalent Ce at the Fermi level, which can make an insulator a metal. A partly filled 4f shell has several states in r²SCAN, and a calculation can end in one that is up to 0.1 eV per atom above the lowest.", "r²SCAN can choose the wrong magnetic order, or give one to a crystal that really has none."], "caution": "The crystal's structure or ground state is in some doubt; see the notes after the results.", "structure": {"cell": {"a": 7.646}, "sites": [["Rb", "4a", 0, 0, 0], ["Ce", "4b", 0.5, 0.5, 0.5], ["Ru", "4c", 0.25, 0.25, 0.25], ["H", "24g", 0.0252, 0.25, 0.25]], "relaxed_in": "r²SCAN", "starting_structure": "a calculated one, made by putting other elements into a structure from the Materials Project or the Crystallography Open Database and relaxing it with the learned potential PET-OMat"}, "values": {"sites": {"Ru": {"isomer_shift_mm_per_s": -0.15, "quadrupole_coupling_mm_per_s": 0, "contact_hyperfine_field_T": null}}}, "ground_state": {"method": "r²SCAN", "program": "dft", "energy_above_hull_meV_per_atom": 24, "magnetic_order": "ferromagnetic", "kind_of_order_is_decided_in_this_method": false}, "notes_on_the_results": {"notes": ["At Ru the calculation gives a contact hyperfine field of −0.4 T, counted as positive along the crystal's net spin moment.", "By Löwdin's projections, Ru's d orbitals hold 7.50 electrons. These counts move charge from anions to cations, so they compare only between sites with like neighbours, and to about 0.03 electron.", "The remaining notes are on the crystal's structure and ground state.", "The magnetic order is undecided, since the lowest states are too close to rank with confidence.", "Beside the open 4f shell of trivalent Ce, the gap in r²SCAN usually opens at the 4f levels, and one of this size was typically a third of HSE06's in our tests."]}, "run_times": {"this_property": ["r²SCAN single point with electric field gradients (9 atoms, 8×8×8 k-mesh, spin-polarised): 45 s on 4 vCPUs (Intel Xeon).", "r²SCAN single point (9 atoms, 8×8×8 k-mesh, spin-polarised): 44 s on 4 vCPUs (Intel Xeon).", "Together these used 5.9 vCPU-minutes."]}}